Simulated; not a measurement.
{"formula": "C3H4N4Na2O7", "space_group": "C2/c", "property": "Bader charges", "method": {"name": "r²SCAN+rVV10, with Bader's analysis of the density", "program": "our DFT code", "known_error": "In our tests on over 100 crystals, our DFT code's and VASP's mean charges of an element differed by 0.01 e in the median, and by about 0.3 e at most, in perchlorates, where our DFT code's match a calculation with all the electrons."}, "notes": ["Sites are numbered by element in the order of the structure's list, and are given only where an element's atoms differ by 0.05 e or more.", "A Bader charge is not an oxidation state: in a salt it's usually smaller, and in an alloy it also counts how the atoms share the space.", "Our own script averages the atoms' charges, and gives any maximum of the density on a bond between two like atoms of a non-metal or metalloid to those atoms.", "The remaining notes are on the crystal's structure and ground state.", "The gap in r²SCAN+rVV10 is typically 20 to 30% too narrow, by our tests."], "caution": "The crystal's structure or ground state is in some doubt; see the notes after the results.", "values": {"mean_charges_e": {"Na": 0.9, "C": 0.92, "O": -0.88, "N": -0.22, "H": 0.62}, "charges_of_unlike_sites_e": {"C1": 0.87, "C2": 1.01, "C3": 0.89, "O1": -1.28, "O2": -1.27, "O3": -0.6, "O4": -0.55, "O5": -1.28, "O6": -0.59, "O7": -0.57, "N1": -0.63, "N2": 0.2, "N3": -0.62, "N4": 0.16}, "mean_basin_volumes_Å3": {"Na": 8.4, "C": 7.2, "O": 16.8, "N": 10.0, "H": 1.9}}, "structure": {"cell": {"a": 17.16, "b": 6.474, "c": 16.945, "beta": 119.62}, "sites": [["Na", "4e", 0, 0.0588, 0.25], ["Na", "4e", 0, 0.578, 0.25], ["Na", "8f", 0.2035, 0.3385, 0.364], ["C", "8f", 0.0021, 0.2449, 0.057], ["C", "8f", 0.0734, 0.3039, 0.1452], ["C", "8f", 0.1405, 0.3561, 0.121], ["O", "8f", 0.0582, 0.1795, 0.689], ["O", "8f", 0.0763, 0.3128, 0.2205], ["O", "8f", 0.1046, 0.168, 0.4061], ["O", "8f", 0.1398, 0.162, 0.5488], ["O", "8f", 0.1427, 0.3651, 0.8889], ["O", "8f", 0.226, 0.023, 0.8565], ["O", "8f", 0.2444, 0.0648, 0.7391], ["N", "8f", 0.0271, 0.264, 0.9926], ["N", "8f", 0.0842, 0.1887, 0.4673], ["N", "8f", 0.1095, 0.3307, 0.0305], ["N", "8f", 0.2257, 0.4251, 0.1769], ["H", "8f", 0.0296, 0.2078, 0.6229], ["H", "8f", 0.1183, 0.1349, 0.7054], ["H", "8f", 0.1409, 0.3547, 0.9462], ["H", "8f", 0.171, 0.2381, 0.8852]], "relaxed_in": "r²SCAN+rVV10", "starting_structure": "a measured one from the Crystallography Open Database"}, "ground_state": {"method": "r²SCAN+rVV10", "program": "our DFT code", "energy_above_hull_meV_per_atom": 461, "magnetic_order": "none"}, "notes_on_the_results": {"notes": ["The remaining notes are on the crystal's structure and ground state.", "Its volume ends 5% smaller than in the measured structure from which it began."]}, "run_times": {"this_property": ["Our DFT code, r²SCAN+rVV10 single point with Bader charges (80 atoms, 72 k-points): 52 s on 16 vCPUs (AMD EPYC)."]}}